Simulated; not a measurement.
{"title": "A matched pair for the selective deposition of Ru: Ru(EtCp)₂, with SiMe₃(NMe₂) as the inhibitor, on Ru(0001) and on GaN", "precursor": "Ru(EtCp)₂ [bis(ethylcyclopentadienyl)ruthenium]", "inhibitor": "SiMe₃(NMe₂) [(dimethylamino)trimethylsilane]", "co-reactant": "H₂ [hydrogen]", "series": ["Selective deposition: Ru(EtCp)₂ [bis(ethylcyclopentadienyl)ruthenium], after SiMe₃(NMe₂) [(dimethylamino)trimethylsilane], on two surfaces. The first is bare Ru(0001), and the second is each member in turn"], "method": "Plane-wave PAW DFT, on periodic slabs. Learned potentials quenched any glass and proposed the poses and paths, and r²SCAN+rVV10 refined the lowest, so it gives the structures, bond lengths and charges. The other functionals' energies are single points on those structures, with hybrids only where the slab has a gap. A lower pose or path may exist, and only a few sorts of first reaction were searched. On a layer those were up to three sorts at what is left of the surface, and one attack on the inhibitor.", "known_errors": "Such calculations failed our test of whether they predict a measured selectivity. A kinetic rule, which we fixed beforehand, turned their energies into a call of growth on one surface, on the other, or with no selectivity. It was right for 22 of 50 published cases (44%), where always saying “no selectivity” is right for 25. Of the 25 selective cases it got 6 and had 3 backwards, and it called 9 of the other 25 selective. Where all the functionals agreed it was right for 19 of 38. On 24 further cases it got 11, as does that same guess. This tests the slabs, the energies and that rule together, and says nothing of any one energy's accuracy. The simpler comparisons of rates that are given here weren't tested themselves, and neither they nor the methods' agreement should be read as a forecast of whether or where a film grows. Each surface is one small, ideal patch, which is taken to stay as it is. A rate is that of the most reactive site that was found, however scarce, so a face with few such sites can seem as reactive as one with many. Steps, grain boundaries, dirt, later reactions, the precursor's decomposition in the gas and the growth of nuclei are left out, so a ratio of first steps' rates isn't a film's selectivity. This method's transition states missed our check against measurements: r²SCAN+rVV10 put 18 of 19, mostly of small molecules on silicon and metals, lower against the gas than experiments do, and was off by 0.38 eV on average (76% of their mean size, or 3.7 decades in a rate at 250 °C), and rev-vdW-DF2 by 0.30 eV (59%). A second check judged r²SCAN+rVV10's mean errors by pass marks that we fixed beforehand. Its measurements are mostly of small molecules, and its desorptions mostly of weakly bound ones, near 200 K. The 55 free-energy barriers to desorption from metals were 22% off, mostly too high, which passes, but is no better than guessing one value for all (rev-vdW-DF2 was 30% off, mostly too low, and misses). Without Au and Ag r²SCAN+rVV10's error is 32%, which would miss. The 31 on bare oxides and graphite were 18% off, which passes (rev-vdW-DF2 was 29% off, and misses). The 20 prefactors of desorption were 1.5 decades off, mostly too high, which only just passes, but is no better than guessing one value for all. The 16 free-energy barriers to a first reaction on metals were 26% off, mostly too low, which misses (rev-vdW-DF2 was 26% off, mostly too low, and misses). The 14 free-energy barriers to a layer's decomposition on metals were 51% off, mostly too high, which misses, and is no better than guessing one value for all (rev-vdW-DF2 was 50% off, and misses). The worst was four times too high, in a perfect layer that left its fragments no free site, and 3 more layers gave no value. The 10 chances that a precursor reacts at a collision were 4.2 decades off, too high in 8, which misses, and is no better than guessing one value for all (rev-vdW-DF2 was 4.0 decades off, too high in 8, and misses). About half of those references are our estimates from the dose that saturates a face, whereas the calculation is for its best site. The 12 chances that H₂ or CH₄ reacts at a collision with a metal were 1.6 decades off, too high in 12, which passes (rev-vdW-DF2 was 1.0 decades off, too high in 10, and passes). The 43 full layers' densities were 27% off, which misses. On metals the outcome was right for 42 of 43 molecules that react on heating, and 18 of 27 that leave whole, which misses. Another 5 of its slowest cases hadn't ended. No rate was checked for a precursor of Mo, Ru or Hf, on a native oxide, or for any precursor on a layer. The GaN slab isn't in its lowest form. The values here count from the slab as it was prepared, unless they say otherwise.", "definitions": "Energies are electronic ones, in eV, with no zero-point term. A binding energy, a top and a reaction energy count from the surface and the molecule apart, and are negative where they lie lower. A reaction's top is its highest saddle, or what stands in for one, and its products may lie higher still. Its barrier is that top above the whole molecule's bound state, as it's given. No barrier was searched between that state and the gas or a path's start, so the desorption barrier is taken as the binding's size. A reaction's values are those of the site where its path was followed, and its product may lie lower at another. A table of the fastest reaction's rates takes each method's own fastest at each temperature. But on a layer each reaction's way in from the gas was followed too, and gives the top where it's the harder step. A layer's loss counts from the intact layer, with any co-reactant apart. It's that of one of the better-held molecules, so a weaker one may go sooner, and the last ones later. A method that has no value for it is given r²SCAN+rVV10's in the fates. Those and the uptakes are a freshly dosed layer's, before any co-reactant. A star marks what is bound to the surface, and ·H a molecule or ligand that has taken up a hydrogen.", "rates": {"about": "Rates are by transition-state theory, from each named method's energies on r²SCAN+rVV10's structures, with a value for each temperature. The spread is the range of the methods' logarithms. rev-vdW-DF2 and optB88-vdW are close kin, so their agreement shows little. Gases are ideal, with their translation, rigid rotation, symmetry number and spin. Calculated vibrations are r²SCAN+rVV10's harmonic ones, of the whole molecule and of the surface's light atoms that it engages. A small imaginary one counts as real, and any under 50 cm⁻¹ is raised to that. Estimated vibrations come from a rule of ours, which turns a gas's rigid motions into soft vibrations and is fitted to calculated ones, so their prefactors are only typical ones. On 919 calculated states, most of them outside that fit, it misses the free energy's thermal part by 12% on average (about 13-fold in a rate at 280 °C), and by far more with bulky ligands, so it's shifted to match a like calculated state where there is one. For a bulky precursor that is bonded or reacting on an insulator's layer, that shift instead comes from fits of ours to how tightly its structure is held, made on about 4,000 calculated states. With each face left out in turn, they miss those states' thermal part by 5% on average (about threefold in a rate at 250 °C). They're less sure in the most crowded states, and at a top that is no saddle. On a conductor's layer the same fits are used, and are less sure, since they were made on insulators. They're corrected there by half of their mean miss on the clean face, for that precursor or else for others. Every site is taken to cover 0.2 nm², to match the calculated one, to ignore its neighbours and to trap each molecule that strikes it while it's empty. Desorption follows from that by detailed balance. “At once” marks a constant over kT/h, about 10¹³ s⁻¹, where this theory fails and no spread is given. A reaction's rate is how fast an unreacted site is converted for good, if that were its only reaction. A product can fall back until its by-product leaves, or until a further step uses it up, which is assumed to take a second. Only the time that a site spends unreacted is counted, so a rate can exceed that step's. A reaction with no barrier, whose product lies below the bound molecule, is taken straight from the gas, with no wait as that molecule, so its rate is an upper limit. A layer's group that leaves as a molecule counts as lost only once it's in the gas. An H atom that splits off an arriving molecule on a metal is assumed not to return. The rate includes the wait for a molecule, so it can't exceed the collisions, and methods that all reach that limit may still differ on the barrier. Tunnelling, other conformers and a weakly bound molecule's free gliding are left out, so the spread isn't the whole error. These are single steps on an ideal face, and not rates of growth.", "celsius": [150, 250, 350], "pressures_Pa": {"precursor": 10, "inhibitor": 100, "co-reactant": 100}}, "surfaces": {"Ru(0001)": {"is": "bare Ru(0001)", "work_function_eV": {"r²SCAN+rVV10": 5.15}}, "GaN": {"is": "GaN(0001), with OH on three in four of the top Ga atoms and H₂O on the rest", "note": "The slab is undoped, so the field of the crystal's spontaneous polarisation isn't screened by carriers.", "slab's_band_edges_from_the_vacuum_eV": {"r²SCAN+rVV10": {"highest_filled": -6.6, "lowest_empty": -3.56}, "HSE06-D3(BJ)": {"highest_filled": -7.2, "lowest_empty": -3.44}}}}, "precursor_on_the_clean_surfaces": {"Ru(0001)": {"cell": "1.01 nm², 64 atoms before the gas, 3×3 k-points and 510 eV", "doubts": ["Some of these results are doubtful; see the notes after them."], "whole_molecule": {"held_by": "3 bonds between its Ru and the face's Ru and 5 bonds between its C and the face's Ru", "shortest_distances_Å": {"its Ru to the face's Ru": 2.56, "its C to the face's Ru": 2.14}, "its_most_stretched_bond": "Ru–C, by 114%", "bader_charge_of_the_bound_molecule_e": -0.38, "binding_energy_eV": {"r²SCAN+rVV10": -3.15, "rev-vdW-DF2": -2.7, "optB88-vdW": -2.62, "spread": "0.53 eV (17%)"}, "vibrations": "calculated", "desorption": {"log10_prefactor_per_second_at_250_C": 18.1, "log10_rate_constant_per_second": {"r²SCAN+rVV10": [-20.3, -13.0, -8.0], "rev-vdW-DF2": [-15.0, -8.6, -4.3], "optB88-vdW": [-14.0, -7.9, -3.7], "spread": [6.3, 5.1, 4.3]}}}, "fastest_reaction_by_r²SCAN+rVV10_at_250_C": {"equation": "Ru(EtCp)₂ → C₁₄H₁₇Ru* + H*, by C–H scission", "doubts": ["Its top is the highest structure on the lowest way through all that DFT's search calculated, and may be no true saddle.", "Some of these results are doubtful; see the notes after them."], "sort": "scission of one of its C–H bonds", "lengths_at_its_top_Å": {"C–H, parting": 1.44}, "bader_charge_of_the_gas's_atoms_at_its_end_e": -0.59, "barrier_eV": {"r²SCAN+rVV10": 0.21, "rev-vdW-DF2": 0.18, "optB88-vdW": 0.22, "spread": "0.04 eV (19%)"}, "reaction_energy_eV": {"r²SCAN+rVV10": -3.94, "rev-vdW-DF2": -3.44, "optB88-vdW": -3.31, "spread": "0.63 eV (16%)"}, "vibrations": "calculated", "log10_prefactor_per_second_at_250_C": 13.0, "notes_on_the_results": {"doubts": ["An approximate top stands in for its transition state, so its rate is rough.", "On its path the molecule comes near its periodic image, so the values include that contact."]}}, "log10_rate_of_the_fastest_reaction_per_site_per_second": {"r²SCAN+rVV10": [4.2, 4.1, 4.1], "rev-vdW-DF2": [4.2, 4.1, 4.1], "optB88-vdW": [4.2, 4.1, 4.1], "spread": [0.0, 0.0, 0.0]}, "other_reactions": [{"equation": "Ru(EtCp)₂ → Ru(EtCp)* + EtCp*", "no_result": "DFT followed it, but its top, its product or its rate was unsound, so its values are left out. As calculated it wasn't clearly faster than those that are given, though it might be."}], "notes_on_the_results": {"doubts": ["The bound molecule comes within 2.3 Å of its periodic image, so its energy includes that contact.", "The bound molecule has a bond far longer than in the gas (Ru–C, by 114%), so it's only loosely called whole. Its binding, and the barriers that count from it, are those of a molecule that has already opened or partly come apart."]}}, "GaN": {"cell": "1.05 nm², 132 atoms before the gas, 2×2 k-points and 540 eV", "whole_molecule": {"held_by": "no bond or hydrogen bond, going by distances", "shortest_distances_Å": {"its H to the face's H": 2.07}, "bader_charge_of_the_bound_molecule_e": 0.02, "binding_energy_eV": {"r²SCAN+rVV10": -0.84, "rev-vdW-DF2": -0.68, "optB88-vdW": -1.0, "HSE06-D3(BJ)": -0.85, "ωB97M-V": -0.88, "spread": "0.32 eV (38%)"}, "vibrations": "calculated", "desorption": {"log10_prefactor_per_second_at_250_C": 17.6, "log10_rate_constant_per_second": {"r²SCAN+rVV10": [9.0, 10.6, 11.7], "rev-vdW-DF2": [10.9, 12.2, 13.0], "optB88-vdW": [7.1, 9.1, 10.5], "HSE06-D3(BJ)": [8.9, 10.5, 11.7], "ωB97M-V": [8.5, 10.3, 11.4], "spread": [3.8, 3.1, 2.5]}}}, "fastest_reaction_by_r²SCAN+rVV10_at_250_C": {"equation": "O–H* + Ru(EtCp)₂ → O–Ru(EtCp)* + EtCpH", "doubts": ["Some of these results are doubtful; see the notes after them."], "sort": "exchange of its EtCp with the face's O–H", "lengths_at_its_top_Å": {"O–H, parting": 2.64, "H–C, forming": 1.09, "Ru–O, forming": 2.41}, "barrier_eV": {"r²SCAN+rVV10": 2.4, "rev-vdW-DF2": 2.41, "optB88-vdW": 2.27, "HSE06-D3(BJ)": 2.63, "spread": "0.36 eV (15%)"}, "reaction_energy_with_the_by_product_in_the_gas_eV": {"r²SCAN+rVV10": 0.72, "rev-vdW-DF2": 0.89, "optB88-vdW": 0.58, "HSE06-D3(BJ)": 0.77, "spread": "0.31 eV (43%)"}, "desorption_barrier_of_the_by_product_eV": "The products lie under 0.1 eV higher apart than where the path ended, which may be a strained state.", "vibrations": "calculated", "log10_prefactor_per_second_at_250_C": 12.3, "notes_on_the_results": {"doubts": ["Another proposed path, which might be lower, came to nothing in DFT."]}}, "log10_rate_of_the_fastest_reaction_per_site_per_second": {"r²SCAN+rVV10": [-21.4, -17.6, -14.9], "rev-vdW-DF2": [-23.4, -19.2, -16.4], "optB88-vdW": [-17.9, -14.8, -12.6], "HSE06-D3(BJ)": [-24.0, -19.7, -16.7], "spread": [6.1, 4.9, 4.1]}}}, "inhibitor_on_the_clean_surfaces": {"Ru(0001)": {"cell": "1.01 nm², 64 atoms before the gas, 3×3 k-points and 510 eV", "whole_molecule": {"held_by": "1 bond between its N and the face's Ru", "shortest_distances_Å": {"its N to the face's Ru": 2.35}, "its_most_stretched_bond": "Si–N, by 5%", "bader_charge_of_the_bound_molecule_e": 0.03, "binding_energy_eV": {"r²SCAN+rVV10": -1.45, "rev-vdW-DF2": -1.1, "optB88-vdW": -1.15, "spread": "0.35 eV (24%)"}, "vibrations": "calculated", "desorption": {"log10_prefactor_per_second_at_250_C": 18.7, "log10_rate_constant_per_second": {"r²SCAN+rVV10": [1.7, 5.0, 7.2], "rev-vdW-DF2": [5.9, 8.4, 10.0], "optB88-vdW": [5.3, 7.9, 9.6], "spread": [4.2, 3.4, 2.8]}}}, "fastest_reaction_by_r²SCAN+rVV10_at_250_C": {"equation": "SiMe₃(NMe₂) → C₅H₁₄NSi* + H*, by C–H scission", "doubts": ["Some of these results are doubtful; see the notes after them."], "sort": "scission of one of its C–H bonds", "lengths_at_its_top_Å": {"C–H, parting": 1.45}, "bader_charge_of_the_gas's_atoms_at_its_end_e": -0.6, "barrier_eV": {"r²SCAN+rVV10": 0.3, "rev-vdW-DF2": 0.34, "optB88-vdW": 0.47, "spread": "0.17 eV (57%)"}, "top_eV": {"r²SCAN+rVV10": -1.16, "rev-vdW-DF2": -0.77, "optB88-vdW": -0.69, "spread": "0.47 eV (41%)"}, "reaction_energy_eV": {"r²SCAN+rVV10": -2.25, "rev-vdW-DF2": -1.81, "optB88-vdW": -1.68, "spread": "0.57 eV (25%)"}, "vibrations": "calculated", "log10_prefactor_per_second_at_250_C": 12.0, "notes_on_the_results": {"doubts": ["Its reaction energy is that of a lower form of the product, to which no way was calculated."]}}, "log10_rate_of_the_fastest_reaction_per_site_per_second": {"r²SCAN+rVV10": [5.4, 5.3, 5.3], "rev-vdW-DF2": [5.4, 5.3, 5.1], "optB88-vdW": [5.4, 5.2, 4.7], "spread": [0.0, 0.1, 0.6]}, "other_reactions": [{"equation": "SiMe₃(NMe₂) → SiMe₃* + NMe₂*", "doubts": ["Some of these results are doubtful; see the notes after them."], "r²SCAN+rVV10": {"reaction_energy_eV": -2.14}, "notes_on_the_results": {"doubts": ["No path was found.", "On its path the molecule comes near its periodic image, so the values include that contact.", "Its reaction energy is that of a lower form of the product, to which no way was calculated."]}}]}, "GaN": {"cell": "1.05 nm², 132 atoms before the gas, 2×2 k-points and 540 eV", "whole_molecule": {"held_by": "1 hydrogen bond between its N and the face's H", "shortest_distances_Å": {"its N to the face's H": 1.92}, "bader_charge_of_the_bound_molecule_e": 0.04, "binding_energy_eV": {"r²SCAN+rVV10": -0.67, "rev-vdW-DF2": -0.57, "optB88-vdW": -0.78, "HSE06-D3(BJ)": -0.67, "ωB97M-V": -0.66, "spread": "0.21 eV (31%)"}, "vibrations": "calculated", "desorption": {"log10_prefactor_per_second_at_250_C": 17.9, "log10_rate_constant_per_second": {"r²SCAN+rVV10": [11.1, 12.4, "at once"], "rev-vdW-DF2": [12.3, "at once", "at once"], "optB88-vdW": [9.8, 11.4, 12.4], "HSE06-D3(BJ)": [11.1, 12.4, "at once"], "ωB97M-V": [11.3, 12.5, "at once"], "spread": [2.5, null, null]}}}, "fastest_reaction_by_r²SCAN+rVV10_at_250_C": {"equation": "SiMe₃(NMe₂) → SiC₅H₁₅N(H)*, with what it took from the face in brackets", "doubts": ["Some of these results are doubtful; see the notes after them."], "sort": "a reaction in which the face's O–H bond parts", "bader_charge_of_the_gas's_atoms_at_its_end_e": 0.32, "reaction_energy_eV": {"r²SCAN+rVV10": -0.9, "rev-vdW-DF2": -0.78, "optB88-vdW": -1.01, "HSE06-D3(BJ)": -0.86, "ωB97M-V": -0.88, "spread": "0.23 eV (26%)"}, "vibrations": "calculated", "notes_on_the_results": {"doubts": ["No barrier was found on the path to its product. By r²SCAN+rVV10 at 250 °C its product mostly falls back, so its rate rests on the assumed further step, and would be higher if that is quicker."]}}, "log10_rate_of_the_fastest_reaction_per_site_per_second": {"r²SCAN+rVV10": [-4.3, -6.0, -7.2], "rev-vdW-DF2": [-5.7, -7.2, -8.2], "optB88-vdW": [-3.0, -5.0, -6.3], "HSE06-D3(BJ)": [-4.8, -6.4, -7.5], "ωB97M-V": [-4.5, -6.2, -7.4], "spread": [2.7, 2.2, 1.9]}, "other_reactions": [{"equation": "O–H* + SiMe₃(NMe₂) → O–SiMe₃* + HNMe₂", "doubts": ["Some of these results are doubtful; see the notes after them."], "r²SCAN+rVV10": {"reaction_energy_with_the_by_product_in_the_gas_eV": -0.62}, "notes_on_the_results": {"doubts": ["Its saddle is very loose, or another motion's."]}}]}}, "inhibitor_layers": {"Ru(0001)": {"form": "a layer of SiC₅H₁₄N from SiMe₃(NMe₂), held by C–Ru and N–Ru bonds (SiMe₃(NMe₂) → SiC₅H₁₄N* + ½ H₂)", "molecules_in_the_cell": 3, "molecules_per_nm2": 1.9, "height_Å": 5.4, "bonds_to_the_face": {"C–Ru": {"for_each_molecule": 3.0, "mean_Å": 2.33}, "N–Ru": {"for_each_molecule": 1.0, "mean_Å": 2.34}}, "share_of_the_face_hidden_from_above": 0.8, "widest_opening_from_above_Å": 1.8, "widest_opening_with_one_missing_Å": 7.6, "energy_of_adding_the_first_eV": {"r²SCAN+rVV10": -1.65, "rev-vdW-DF2": -1.35, "optB88-vdW": -1.29, "spread": "0.36 eV (22%)"}, "loss_by_heat": {"equation": "C₅H₁₄NSi* → CH₂* + C₄H₁₂NSi*", "doubts": ["Only the scission of one of each molecule's Si–C bonds was searched. Its other bonds may part far sooner.", "Some of these results are doubtful; see the notes after them."], "top_eV": {"r²SCAN+rVV10": 0.25, "rev-vdW-DF2": 0.23, "optB88-vdW": 0.3, "spread": "0.07 eV (28%)"}, "reaction_energy_eV": {"r²SCAN+rVV10": -0.73, "rev-vdW-DF2": -0.68, "optB88-vdW": -0.59, "spread": "0.14 eV (19%)"}, "vibrations": "calculated and estimated", "log10_rate_of_crossing_its_top_per_molecule_per_second": {"r²SCAN+rVV10": [10.1, 10.6, 11.0], "rev-vdW-DF2": [10.3, 10.8, 11.1], "optB88-vdW": [9.4, 10.1, 10.5], "spread": [0.9, 0.7, 0.6]}, "notes_on_the_results": {"doubts": ["By r²SCAN+rVV10 at 250 °C its product mostly falls back, so its rate of crossing is an upper limit on its decomposing by this path.", "Another proposed path, which might be lower, came to nothing in DFT.", "In C₅H₁₄NSi* → CH₂* + C₄H₁₂NSi* nothing was followed to the gas. Its products were reached by no joined path, and may still lie far above their lowest places. So the molecule may decompose nearly as fast as it crosses that top.", "Its reaction energy is that of a lower form of the product, to which no way was calculated."]}}, "loss_by_H₂": {"equation": "C₅H₁₄NSi* + H₂ → SiMe₃(NMe₂) + H*", "doubts": ["Some of these results are doubtful; see the notes after them."], "top_eV": {"r²SCAN+rVV10": -0.13, "rev-vdW-DF2": 0.01, "optB88-vdW": 0.06, "spread": "0.19 eV (146%)"}, "reaction_energy_with_the_by_product_in_the_gas_eV": {"r²SCAN+rVV10": 0.61, "rev-vdW-DF2": 0.45, "optB88-vdW": 0.54, "spread": "0.16 eV (26%)"}, "vibrations": "calculated", "log10_rate_per_molecule_per_second": {"r²SCAN+rVV10": [-1.6, 2.5, 4.5], "rev-vdW-DF2": [1.6, 3.6, 3.9], "optB88-vdW": [2.0, 3.4, 3.5], "spread": [3.6, 1.1, 1.0]}, "notes_on_the_results": {"doubts": ["Its path passes through a minimum at -1.14 eV in r²SCAN+rVV10, and its rate includes the wait there, with another state's vibrations standing in for that minimum's.", "This is of H₂'s binding. The face has rearranged under the bound molecule, in that 2 of its Ru–C and 1 of its Ru–H bonds parted. The binding includes that, and no barrier to it was searched for.", "This is of H₂'s binding. The bound molecule has a bond far longer than in the gas (H–H, by 31%), so it's only loosely called whole.", "The layer is crowded, in that its weakest molecule gains 0.4 eV less than a lone one in r²SCAN+rVV10. Any one molecule's loss can relieve that, so a fast loss may only thin the layer."]}}}, "GaN": {"no_layer": "No layer was built, since by r²SCAN+rVV10 the whole molecule leaves within a second even at 100 °C, and no reaction that was found would leave a lasting product within an hour at 1 kPa and up to 400 °C."}}, "precursor_on_a_full_layer": {"Ru(0001)": {"note": "These take the layer as given, though r²SCAN+rVV10 doesn't show it to stay at 150 or 250 or 350 °C.", "cell": "1.57 nm², with 163 atoms in the slab and its layer, 2×2 k-points and a cutoff of 510 eV", "not_searched": ["The clean face's reaction Ru(EtCp)₂ → Ru(EtCp)* + EtCp* wasn't searched here."], "whole_molecule": {"held_by": "no bond or hydrogen bond, going by distances", "shortest_distances_Å": {"its H to an inhibitor's H": 2.06}, "height_of_its_Ru_above_the_undisturbed_layer's_highest_heavy_atom_Å": 2.9, "bader_charge_of_the_bound_molecule_e": -0.01, "binding_energy_eV": {"r²SCAN+rVV10": -0.63, "rev-vdW-DF2": -0.56, "optB88-vdW": -0.82, "spread": "0.26 eV (41%)"}, "vibrations": "estimated", "desorption": {"log10_rate_constant_per_second": {"r²SCAN+rVV10": [12.0, "at once", "at once"], "rev-vdW-DF2": [12.8, "at once", "at once"], "optB88-vdW": [9.8, 11.4, 12.5], "spread": [3.0, null, null]}}}, "fastest_reaction_by_r²SCAN+rVV10_at_250_C": {"equation": "Ru(EtCp)₂ → C₁₄H₁₇Ru* + H*, by C–H scission", "doubts": ["Some of these results are doubtful; see the notes after them."], "sort": "scission of one of its C–H bonds", "lengths_at_its_top_Å": {"C–H, parting": 1.51}, "barrier_eV": {"r²SCAN+rVV10": 0.75, "rev-vdW-DF2": 0.95, "optB88-vdW": 0.91, "spread": "0.20 eV (27%)"}, "reaction_energy_eV": {"r²SCAN+rVV10": -0.47, "rev-vdW-DF2": -0.14, "optB88-vdW": -0.47, "spread": "0.33 eV (70%)"}, "vibrations": "estimated", "log10_prefactor_per_second_at_250_C": 12.6, "notes_on_the_results": {"doubts": ["By r²SCAN+rVV10 at 250 °C its H could return within a second, so its rate holds only if that H is carried off.", "The search moved inhibitors by up to 2.6 Å across the face, and the energies include that. No barrier to those moves was calculated, so the layer may block more than this shows."]}}, "log10_rate_of_the_fastest_reaction_per_site_per_second": {"r²SCAN+rVV10": [-1.5, -1.6, -1.6], "rev-vdW-DF2": [-4.8, -4.3, -3.8], "optB88-vdW": [-1.3, -1.4, -1.4], "spread": [3.5, 2.9, 2.4]}}}, "precursor_on_a_layer_with_one_molecule_missing": {"Ru(0001)": {"note": "These take the layer as given, though r²SCAN+rVV10 doesn't show it to stay at 150 or 250 or 350 °C.", "cell": "1.57 nm², with 142 atoms in the slab and its layer, 2×2 k-points and a cutoff of 510 eV", "not_searched": ["No further reaction was searched, since in the learned potential the precursor reacts freely with the face itself."], "whole_molecule": {"held_by": "bonding of its Ru to the face's Ru, bonding of its H to the face's Ru and bonding of its C to the face's Ru", "shortest_distances_Å": {"its H to the face's Ru": 1.79, "its Ru to the face's Ru": 2.47}, "height_of_its_Ru_above_the_undisturbed_layer's_highest_heavy_atom_Å": -2.6, "bader_charge_of_the_bound_molecule_e": -0.33, "binding_energy_eV": {"r²SCAN+rVV10": -0.91, "rev-vdW-DF2": -0.58, "optB88-vdW": -0.83, "spread": "0.33 eV (36%)"}, "vibrations": "estimated", "desorption": {"log10_prefactor_per_second_at_250_C": 18.0, "log10_rate_constant_per_second": {"r²SCAN+rVV10": [6.7, 8.9, 10.3], "rev-vdW-DF2": [10.6, 12.0, 13.0], "optB88-vdW": [7.6, 9.6, 10.9], "spread": [3.9, 3.1, 2.7]}}}, "fastest_reaction_by_r²SCAN+rVV10_at_250_C": {"equation": "Ru(EtCp)₂ → C₁₄H₁₇Ru* + H*, by C–H scission", "doubts": ["Some of these results are doubtful; see the notes after them."], "sort": "scission of one of its C–H bonds", "lengths_at_its_top_Å": {"C–H, parting": 1.4}, "barrier_eV": "Its top lies below the bound state that is given.", "top_eV": {"r²SCAN+rVV10": -1.06, "rev-vdW-DF2": -0.71, "optB88-vdW": -0.91, "spread": "0.35 eV (33%)"}, "reaction_energy_eV": {"r²SCAN+rVV10": -1.36, "rev-vdW-DF2": -0.99, "optB88-vdW": -1.31, "spread": "0.37 eV (27%)"}, "vibrations": "estimated", "notes_on_the_results": {"doubts": ["By r²SCAN+rVV10 at 250 °C its H could return within a second, so its rate holds only if that H is carried off.", "Its saddle wasn't followed down to the reactants and the products."]}}, "log10_rate_of_the_fastest_reaction_per_site_per_second": {"r²SCAN+rVV10": [4.2, 4.1, 4.1], "rev-vdW-DF2": [4.2, 4.1, 4.1], "optB88-vdW": [4.2, 4.1, 4.1], "spread": [0.0, 0.0, 0.0]}}}, "comparison": {"about": "These are calculated steps on ideal slabs, and no forecast of whether or where a film grows, even where the methods agree. A rule that we built on such steps called 22 of 50 published cases of selective deposition rightly (44%), where always saying “no selectivity” gets 25. What follows comes from the same states as the rates above. The precursor's uptake is how often an empty site gains it for at least a second. Where the bound molecule stays that long, every collision is assumed to count, less any that a calculated saddle before that state turns back. Otherwise it's the collisions times the chance of its likeliest reaction that leaves its central atom there. It has a range where a product can fall back or carry that atom off, or where the whole molecule, if it ignored its neighbours, would fill most sites but leaves within a second, as the further step that uses that state up takes a second or no time. Where r²SCAN+rVV10 has a by-product leave within that second, its calculated exit is the further step, and gives no range. By our own criterion the inhibitor stays where a lone molecule takes the layer's form within 100 s at 100 Pa, and then can't return to the gas within a second. A form that loses an H to a metal, or an acidic one to a bare metallic nitride's N or a metal's adsorbed O (whose hop to the metal is assumed), stays instead unless it's over 0.2 eV uphill in free energy, with that H adsorbed or gone as H₂ at 0.1 Pa, and always where we lack the H's energy. The layer is then taken to be complete, unless heat removes one of its molecules, or takes one over the top of a scission on a metal (other than a β hydrogen's), within a second, which may only thin it, and the precursor then has no rate. Nor has it where a form that wouldn't last crosses such a top, or loses one of two fragments other than H, sooner than it returns to the gas. Otherwise, where no form stays the surface is taken to be clean, though a few molecules may still break there, and where only another form does, whose layer wasn't calculated, the precursor has no rate. A layer is full by our own cut-off on what a further molecule gains, and a missing molecule's site is as it was before the inhibitor came. Further bonds, cross-links and reactions of a molecule's leftover ligands are left out, and only a few sorts of loss were searched. A form that has given off a by-product is assumed not to return, though on a hydroxylated oxide it might, by taking a neighbouring OH's proton.", "the_inhibitor's_fate": {"Ru(0001)": {"note": "These leave out a possible way of decomposing, which wasn't searched.", "r²SCAN+rVV10": ["thins or decomposes", "thins or decomposes", "thins or decomposes"], "rev-vdW-DF2": ["thins or decomposes", "thins or decomposes", "thins or decomposes"], "optB88-vdW": ["thins or decomposes", "thins or decomposes", "thins or decomposes"]}, "GaN": {"r²SCAN+rVV10": ["reacts too slowly to stay", "reacts too slowly to stay", "reacts too slowly to stay"], "rev-vdW-DF2": ["reacts too slowly to stay", "reacts too slowly to stay", "reacts too slowly to stay"], "optB88-vdW": ["reacts too slowly to stay", "reacts too slowly to stay", "reacts too slowly to stay"], "HSE06-D3(BJ)": ["reacts too slowly to stay", "reacts too slowly to stay", "reacts too slowly to stay"], "ωB97M-V": ["reacts too slowly to stay", "reacts too slowly to stay", "reacts too slowly to stay"]}}, "log10_of_the_precursor's_uptake_on_Ru(0001)_over_that_on_GaN": {"without the inhibitor": {"r²SCAN+rVV10": [25.5, 21.7, 19.0], "rev-vdW-DF2": [27.6, 23.4, 20.5], "optB88-vdW": [22.1, 18.9, 16.7], "spread": [5.5, 4.5, 3.8]}}, "at_250_C": {"the inhibitor": "By r²SCAN+rVV10, on Ru(0001) the inhibitor thins or decomposes, and on GaN it reacts too slowly to stay. On Ru(0001) heat breaks up a better-held molecule of the layer in very roughly 10^-11 s (C₅H₁₄NSi* → CH₂* + C₄H₁₂NSi*, -0.7 eV), though its fragments may rejoin. What that leaves can differ from the calculated gap. On Ru(0001) H₂ removes a better-held molecule of the layer in about 10^-3 s (C₅H₁₄NSi* + H₂ → SiMe₃(NMe₂) + H*, +0.6 eV), which may only thin it, as it's crowded. What that leaves can differ from the calculated gap.", "without the inhibitor": "By r²SCAN+rVV10, on Ru(0001) the precursor binds by 3.2 eV and stays, and is assumed to be taken up at every collision, which is an upper limit, as any barrier on its way in is left out. On Ru(0001) its bound state already has a bond far longer than in the gas, and so is partly reacted. On GaN the precursor is taken up by reacting (O–H* + Ru(EtCp)₂ → O–Ru(EtCp)* + EtCpH), at under 10^-10 s⁻¹. On GaN that reaction may have an easier way than the one that is given, so the rate may be too low. Its calculated uptake is at least tenfold faster on Ru(0001) by all 3 methods."}}, "run_times": {"about": "Measured hours of all the calculations that this pair draws on, most of which other records share. A card is a GPU.", "programs": ["dft", "dft", "PET-MAD-S 1.6.0", "dft-python", "simple-dftd3 1.7"], "r²SCAN+rVV10": {"core_hours": 2531.4, "card_hours": 0.26}, "rev-vdW-DF2": {"core_hours": 188.73}, "optB88-vdW": {"core_hours": 186.46}, "HSE06-D3(BJ)": {"core_hours": 205.52, "card_hours": 0.01}, "ωB97M-V": {"core_hours": 277.66, "card_hours": 0.01}, "searches, and other runs": {"core_hours": 616.16, "card_hours": 0.19}}}